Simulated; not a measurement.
{"formula": "Sr2MnSb2", "space_group": "Pnma", "property": "surface energy and band edges", "of": {"face": "(0 1 0)", "terminations": ["Sr2MnSb2, with SrSb at 2.21 Å beneath it as cut", "SrSb, with Mn at 0.14 Å beneath it as cut"]}, "method": {"name": "r²SCAN+rVV10 on a slab, with HSE06 for the band edges that are marked so", "program": "dft", "known_error": "Magnets with a gap are untested, and on ten faces of other crystals ionisation energies were on average 0.8 eV too low in r²SCAN and 0.4 eV off in HSE06, and up to 1.7 and 1.1 too low."}, "notes": ["The slab was started in the crystal's magnetic order, and no other was tried at the face.", "The moments are sizes, for each element's outermost atoms, however deep those lie. Each is within a sphere whose radius is about 0.4 of its atom's shortest bond, so a change in that bond at the face changes the value by that alone.", "The slab's two sides differ, so its energy and stress are their means, and any pair of numbers is in the order of the terminations.", "The slab's atoms weren't shaken in DFT, so any distortion that orders the orbitals at the face may have been missed. In our tests with a U on six faces whose ions have a choice of orbitals, shaking lowered two surface energies, by 12 and 23%.", "The slab is bare and stoichiometric. A learned potential (PET-OMat) chose its cut and starting positions, from which r²SCAN+rVV10 relaxed it, with its middle held. A reconstruction may have been missed.", "The values leave out spin–orbit coupling.", "The remaining notes are on the crystal's structure and ground state.", "Without a U, the gap in r²SCAN+rVV10 of a compound with moments on an open d shell can be several times too narrow.", "r²SCAN+rVV10 can choose the wrong magnetic order, or give one to a crystal that really has none."], "values": {"mean_surface_energy_J_per_m2": 0.82, "ionisation_energy_eV": [4.11, 3.93], "electron_affinity_eV": [3.13, 2.95], "ionisation_energy_hse06_eV": [4.23, 4.05], "electron_affinity_hse06_eV": [2.85, 2.66], "mean_tensile_surface_stress_averaged_over_directions_N_per_m": 0.1, "outer_atoms_move_out_from_slab_middle_A": [{"Sr": {"least": -0.4, "greatest": 0.02}, "Mn": -0.11, "Sb": 0.12}, {"Sb": 0.05, "Sr": -0.21}], "moment_within_spheres_of_topmost_atoms_μB": [{"Mn": 4.19}, {"Mn": 4.25}], "their_moment_within_spheres_in_the_crystal_μB": [{"Mn": 4.1}, {"Mn": 4.22}]}, "structure": {"cell": {"a": 15.971, "b": 14.508, "c": 8.255}, "sites": [["Sr", "4c", 0.1256, 0.25, 0.0035], ["Sr", "4c", 0.3733, 0.25, 0.0923], ["Sr", "8d", 0.1091, 0.0597, 0.6264], ["Sr", "8d", 0.1146, 0.5987, 0.0875], ["Mn", "4c", 0.0783, 0.25, 0.4033], ["Mn", "8d", 0.2024, 0.0876, 0.2586], ["Sb", "4c", 0.0013, 0.25, 0.707], ["Sb", "4c", 0.2478, 0.25, 0.4163], ["Sb", "8d", 0.0254, 0.0961, 0.2413], ["Sb", "8d", 0.2485, 0.5691, 0.4331]], "relaxed_in": "r²SCAN+rVV10", "starting_structure": "a measured one from the Crystallography Open Database", "slab": {"atoms": 120, "thickness_A": 29.0, "surface_cell": {"a": 8.26, "b": 15.97, "gamma": 90.0}}}, "ground_state": {"method": "r²SCAN+rVV10", "program": "dft", "energy_above_hull_meV_per_atom": 0, "magnetic_order": "antiferromagnetic"}, "notes_on_the_results": {"notes": ["The cut breaks 10.6 Sr–Sb (3.32 to 3.57 Å), 3.0 Mn–Sb (2.74 to 2.79 Å) and 1.5 Mn–Mn (3.30 Å) bonds per nm², besides 4.6 Sr–Mn (3.35 to 3.86 Å) and 1.5 Sr–Sb (3.94 Å) contacts, for the two new faces together."]}, "run_times": {"this_property": ["The learned potential PET-OMat, first guess at the structure, which DFT may not use (60 atoms): 11 s on 4 vCPUs (AMD EPYC).", "The learned potential PET-OMat, screening and relaxations of candidate slabs, 4 runs: from 68 s (at most 96 atoms, 1 face) to 4.5 min (at most 153 atoms, 9 faces) on 16 vCPUs, summing to 9.2 min.", "r²SCAN+rVV10 relaxation in a fixed cell, 6 runs (spin-polarised, cell with vacuum): from 82 s (60 atoms, 4 k-points, 5 steps) to 6.0 min (120 atoms, 4 k-points, 4 steps) on 16 vCPUs (AMD EPYC), summing to 22 min.", "r²SCAN+rVV10 relaxation in a fixed cell, 5 runs (spin-polarised, cell with vacuum): from 3.2 min (120 atoms, 6 k-points, 5 steps) to 13 min (180 atoms, 9 k-points, 4 steps) on 32 vCPUs, summing to 35 min.", "r²SCAN+rVV10 single point, 14 runs (spin-polarised): from 43 s (60 atoms, 2 k-points, cell with vacuum) to 7.4 min (60 atoms, 144 k-points) on 16 vCPUs (AMD EPYC), summing to 43 min.", "r²SCAN+rVV10 single point, 2 runs (spin-polarised, cell with vacuum): 11 min (180 atoms, 4 k-points) and 12 min (120 atoms, 16 k-points) on 32 vCPUs (Intel Xeon).", "r²SCAN+rVV10 single point with band energies (180 atoms, 4 k-points, bands at 12 k-points, spin-polarised, cell with vacuum): 21 min on 32 vCPUs (Intel Xeon).", "r²SCAN+rVV10 single point with band energies, 4 runs (spin-polarised): from 35 s (60 atoms, 4 k-points, bands at 1 k-point) to 28 min (120 atoms, 6 k-points, bands at 17 k-points, cell with vacuum) on 16 vCPUs (AMD EPYC), summing to 51 min.", "r²SCAN+rVV10 single point, out of memory (180 atoms, 16 k-points, spin-polarised, cell with vacuum): 24 s on 16 vCPUs (AMD EPYC).", "HSE06 single point with band energies (60 atoms, 2 k-points, bands at 2 k-points, spin-polarised): 1.7 min on 32 vCPUs (AMD EPYC).", "HSE06 single point (60 atoms, 2 k-points, spin-polarised): 55 s on 32 vCPUs (AMD EPYC).", "HSE06 single point, 2 runs (60 atoms, spin-polarised, cell with vacuum): 4.1 min (2 k-points) and 14 min (4 k-points) on 16 vCPUs (AMD EPYC).", "Together these used 82 vCPU-hours.", "These runs were for 5 cuts of its faces together."]}}